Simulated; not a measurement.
{"formula": "Sr2LuIrO6", "space_group": "P2_1/c", "property": "plasma frequency and Fermi velocity", "method": {"name": "r²SCAN", "program": "The DFT code and BoltzTraP2 26.3.1", "known_error": "In our tests on 28 metals, its plasma frequencies missed the measured ones by 13% in the median and were mostly too high, most of all in the magnets Fe and FeSn, at 1.7 and 2.6 times the measured."}, "notes": ["BoltzTraP2 interpolated the bands from 579 irreducible k-points. The sums over the Fermi surface are at 300 K, without spin–orbit coupling. The plasma frequency is Drude's, unscreened. All electrons are taken to have one mean free path λ, which isn't calculated. Correlations that make electrons heavier are left out.", "These are the figures of the magnetic order that is given, and can change much with that order.", "The remaining notes are on the crystal's structure and ground state.", "Without a U, r²SCAN can turn an insulating oxide or halide with moments into a metal.", "The magnetic orders were compared without spin–orbit coupling, which is strong on Ir, and can change which is lowest.", "r²SCAN can give a metal moments that are too large, or that the real one lacks, and can choose the wrong order."], "caution": "The crystal's structure or ground state is in some doubt; see the notes after the results.", "values": {"plasma_frequency_eV": 1.73, "rms_fermi_velocity_1e5_m_per_s": 2.12, "resistivity_times_mean_free_path_1e-16_ohm_m2": 38.7, "lowest_plasma_frequency_eV": 1.64, "highest_plasma_frequency_eV": 1.82, "resistivity_times_mean_free_path_along_best_axis_1e-16_ohm_m2": 35.1, "resistivity_times_mean_free_path_along_worst_axis_1e-16_ohm_m2": 41.9, "spin_polarisation_of_current_percent": -100}, "structure": {"cell": {"a": 5.744, "b": 5.744, "c": 9.919, "beta": 125.1}, "sites": [["Sr", "4e", 0.2566, 0.0278, 0.7511], ["Lu", "2a", 0, 0, 0], ["Ir", "2d", 0.5, 0, 0.5], ["O", "4e", 0.1993, 0.0107, 0.2626], ["O", "4e", 0.2641, 0.7068, 0.0327], ["O", "4e", 0.3287, 0.2301, 0.0338]], "relaxed_in": "r²SCAN", "starting_structure": "a calculated one from the Materials Project"}, "ground_state": {"method": "r²SCAN", "program": "dft", "energy_above_hull_meV_per_atom": 0, "magnetic_order": "ferromagnetic"}, "notes_on_the_results": {"notes": ["The plasma frequency is 1.82 eV along b, 1.72 at 4° from [10−1] and 1.64 at 24° from the normal to the bc plane, with a root mean square of 1.73.", "The resistivity times λ is 35.1 × 10⁻¹⁶ Ω m² along b, 39.6 at 4° from c and 41.9 at 4° from the normal to the bc plane, with a harmonic mean of 38.7.", "The mean plasma frequency is 0.00 eV for the majority spin and 1.73 eV for the minority spin, which add in squares. In these sums the two spins have 0.00 and 0.34 states per eV and atom. With one relaxation time, the current's spin polarisation is 100%, in favour of the minority spin.", "The remaining notes are on the crystal's structure and ground state.", "The gap depends on the magnetic order: on the k-points of the final runs in r²SCAN, an order with opposed spins at +18.1 meV per Ir has a gap of about 0.3 eV, where the given order has none.", "Spin–orbit coupling takes the ground state's density of states at the Fermi level from 0.32 to 0.24 per eV per atom.", "By the formula's charges, its Ir has four 5d electrons, and in an octahedron spin–orbit coupling usually leaves such an ion with no moment (J = 0). So the real crystal may well have no moments on Ir, and no order of them. In our tests K₂OsBr₆ and Ba₂YIrO₆ kept their moments even with the coupling, though both are really non-magnetic (Warzanowski et al., doi:10.1103/PhysRevB.108.125120, 2023; and Hammerath et al., arXiv:1707.06027, 2017)."]}, "run_times": {"this_property": ["r²SCAN single point with band energies, 6 runs (20 atoms, 576 k-points, spin-polarised): from 81 s (bands at 84 k-points) to 6.3 min (bands at 320 k-points) on 16 vCPUs, summing to 15 min.", "BoltzTraP2, band interpolation and Boltzmann transport, 3 runs (20 atoms, 8 bands): from 3 s (84 irreducible k-points) to 3 s (579 irreducible k-points) on 4 vCPUs (Intel Xeon), summing to 9 s.", "Together these used 4.0 vCPU-hours."]}}